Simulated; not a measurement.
{"material": "amorphous Ge₁₃Sb₅Se₈₂", "nominal_atomic_percent": {"Ge": 13.0, "Sb": 5.0, "Se": 82.0}, "how_its_cells_were_made": "A learned potential (a NEP) cooled 6 melts of about 100 atoms (starting temperature 1200 K) at 0.7 K/ps, under 0.3 GPa, and another, PET-MAD, annealed them. VASP, in r²SCAN+rVV10 without spin, then relaxed each glass's atoms and volume at 0 K. The melts were cooled under a load, which was chosen to bring six trial glasses near their measured densities. So fast a quench leaves more disorder than a real glass has, and the composition may really crystallise or unmix.", "cell": "Number 6 of 6. One cell's values scatter about the glass's.", "atoms_in_the_cell": {"Ge": 13, "Sb": 6, "Se": 83}, "structure": {"method": "A learned potential's quench, last relaxed in r²SCAN+rVV10 by our DFT code.", "cubic_cell_side_angstrom": 14.566, "positions_angstrom": {"Ge": [[13.4, 7.08, 5.11], [9.03, 3.51, 2.41], [10.19, 1.59, 0.28], [10.19, 11.59, 1.73], [11.87, 4.26, 9.48], [6.75, 11.21, 1.23], [1.32, 3.52, 3.42], [3.25, 5.43, 10.57], [9.29, 3.48, 11.87], [1.17, 6.19, 13.33], [0.21, 10.35, 4.53], [13.33, 1.11, 8.26], [7.67, 5.21, 4.73]], "Sb": [[4.99, 14.21, 7.35], [1.61, 11.75, 1.86], [13.96, 11.87, 8.45], [0.43, 2.75, 14.55], [0.44, 0.79, 5.41], [6.23, 2.11, 4.88]], "Se": [[1.73, 10.63, 6.36], [4.13, 6.96, 12.18], [7.91, 6.81, 12.79], [12.67, 6.29, 3.0], [7.2, 5.02, 2.37], [12.1, 0.15, 0.51], [6.92, 7.11, 10.68], [3.23, 2.01, 12.69], [5.19, 12.07, 5.78], [4.8, 10.06, 1.82], [0.37, 12.28, 14.18], [3.89, 1.11, 5.45], [9.13, 13.5, 9.27], [1.2, 5.88, 2.94], [3.34, 11.64, 9.09], [12.02, 6.46, 8.6], [3.98, 9.42, 9.51], [4.53, 7.09, 3.8], [6.51, 7.7, 6.97], [12.53, 9.24, 11.1], [11.86, 0.21, 9.92], [9.41, 1.24, 12.63], [7.26, 0.79, 6.88], [14.25, 12.45, 3.56], [9.08, 13.84, 4.52], [2.54, 0.81, 10.92], [11.4, 4.58, 11.79], [8.36, 3.41, 9.68], [14.19, 2.21, 2.39], [7.79, 10.6, 13.74], [3.38, 5.83, 14.12], [8.25, 7.42, 5.45], [5.96, 4.38, 6.13], [12.46, 0.84, 6.08], [0.94, 0.17, 7.93], [10.22, 9.97, 10.91], [3.28, 0.82, 1.62], [1.97, 8.26, 8.91], [0.91, 3.35, 5.71], [0.64, 8.52, 13.22], [2.93, 12.36, 5.2], [9.79, 7.32, 1.05], [6.2, 13.47, 0.84], [2.65, 9.38, 14.24], [12.12, 10.19, 1.57], [9.49, 3.63, 4.73], [10.27, 2.83, 8.44], [6.16, 0.67, 10.91], [10.3, 12.13, 7.78], [12.86, 9.37, 5.53], [3.12, 2.33, 9.0], [12.86, 12.76, 10.67], [1.31, 12.02, 10.22], [7.56, 4.52, 13.15], [1.14, 9.3, 2.64], [5.89, 7.95, 2.1], [6.41, 12.88, 11.43], [8.83, 6.87, 9.33], [1.06, 4.91, 11.32], [9.42, 9.13, 8.93], [3.48, 3.06, 2.36], [4.91, 14.1, 2.79], [13.2, 1.3, 13.32], [8.36, 1.33, 1.78], [11.41, 8.75, 14.48], [2.48, 12.98, 13.49], [8.38, 10.55, 2.84], [6.98, 12.3, 9.27], [3.48, 10.9, 12.71], [14.01, 5.19, 0.05], [10.51, 7.38, 3.22], [10.96, 13.34, 3.19], [5.65, 1.45, 12.97], [13.95, 3.29, 8.93], [13.21, 9.39, 8.89], [9.49, 12.23, 14.07], [1.21, 6.75, 5.13], [11.91, 5.73, 6.36], [4.78, 8.57, 5.58], [10.8, 3.82, 0.84], [3.15, 6.32, 8.37], [8.95, 11.93, 5.88], [4.73, 3.65, 10.01]]}}, "density": {"method": "The volume that VASP's r²SCAN+rVV10 gave after the learned potential's quench.", "known_error": "It was about 4% under the measured density in 32 chalcogenide glasses and films.", "g_per_cm3": 4.42}, "thermal_conductivity": {"method": "Calculated by the harmonic theory of Allen and Feldman, in r²SCAN+rVV10 without spin, by our plane-wave PAW DFT code. That relaxed the cell's atoms again at its volume, to 0.003 eV/Å, and found its force constants by perturbation theory, at 300 eV and Γ. They were interpolated to 4×4×4 wavevectors, with the long-ranged forces of the Born charges. A mode's diffusivity sums its couplings to the others by the heat flux, and we gave that sum's delta function a Gaussian's standard deviation of 0.36 meV, which is four spacings of the lower half of the modes. The modes have Bose–Einstein statistics, and the structure is frozen at every temperature. Anharmonicity, the long free paths of sound waves, any electrons' heat and a film's interfaces are left out.", "known_error": "It usually reads low, and it failed its check on changes. For about 35 chalcogenide glasses and films at room temperature, it gave a median of about 0.75 of the measured value, and 0.6 to 1.15 for eight in ten. Most bulk selenides read about 0.7, as did Ge₂Sb₂Te₅, the best-measured film, while one laboratory's films and two Te-rich glasses mostly read high. It followed the changes among bulk Ge–Ga–Se glasses, but among like tellurides it did worse than assuming none. Other temperatures are unchecked, and many such glasses soften or crystallise below 600 K.", "at_300_k_w_per_m_k": 0.134, "along_x_y_and_z_at_300_k_w_per_m_k": [0.121, 0.154, 0.127], "by_temperature_w_per_m_k": {"100 K": 0.123, "150 K": 0.129, "200 K": 0.132, "250 K": 0.133, "300 K": 0.134, "400 K": 0.135, "500 K": 0.135, "600 K": 0.135}}, "dielectric_response": {"method": "Perturbation theory in r²SCAN+rVV10 by our DFT code, on one shifted k-point, with the ions' part from the harmonic modes at Γ. One soft mode can dominate that part in a cell.", "known_error": "These weren't checked against measurements, and defect levels in a quenched cell's gap can inflate them. In 99 chalcogenide cells the electronic constant was a median 6% above that of a method in VASP, and the static one 9%.", "electronic_dielectric_constant": 7.2, "static_dielectric_constant": 10.5, "mean_born_charges_e": {"Ge": 2.38, "Sb": 2.56, "Se": -0.56}}, "run_times": ["r²SCAN+rVV10 relaxation, perturbation theory with a field and Allen–Feldman sums in our DFT code (102 atoms): 1,400 s on 16 vCPUs (AMD EPYC)."]}